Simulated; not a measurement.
{"formula": "ScNi2Al", "space_group": "P6_3/mmc", "property": "electric field gradients and quadrupole couplings", "method": {"name": "r²SCAN", "program": "our DFT code", "known_error": "In our tests on 74 crystals, 83 quadrupole couplings of various elements lay typically 10% from the measured ones, and within 25% four times in five, though small ones can be far off."}, "notes": ["The gradients are for atoms at rest. Vzz is the tensor's principal value of largest size. A coupling is the size of eQVzz/h, for the isotope's tabulated quadrupole moment Q (Stone, IAEA, INDC(NDS)-0833, 2021).", "The gradient at Ni is less sure than the known error says. In our repeats of gradients over 0.3 × 10²¹ V/m² that passed our other checks, our DFT code's and VASP's sizes differed by over a quarter at 17 of 48 sites of Ni and 12 of 44 of Ir, against 4% of all others."], "caution": "Some of these results are doubtful; see the notes after them.", "values": {"sites": {"Sc": {"Vzz_1e21_V_per_m2": 5.43, "asymmetry": 0.0, "isotope": "45Sc", "quadrupole_coupling_size_MHz": 28.9, "highest_NQR_line_MHz": 6.19}, "Ni": {"Vzz_1e21_V_per_m2": -2.26, "asymmetry": 0.0, "isotope": "61Ni", "quadrupole_coupling_size_MHz": 8.85, "highest_NQR_line_MHz": 4.42}, "Al": {"Vzz_1e21_V_per_m2": -2.41, "asymmetry": 0.0, "Vzz_axis": "along c (towards a neighbouring Ni)", "isotope": "27Al", "quadrupole_coupling_size_MHz": 8.53, "highest_NQR_line_MHz": 2.56}}}, "structure": {"cell": {"a": 4.248, "c": 7.253}, "sites": [["Sc", "2a", 0, 0, 0], ["Ni", "4f", "1/3", "2/3", 0.5924], ["Al", "2c", "1/3", "2/3", 0.25]], "relaxed_in": "r²SCAN", "starting_structure": "a calculated one from the Open Quantum Materials Database"}, "ground_state": {"method": "r²SCAN", "program": "our DFT code", "energy_above_hull_meV_per_atom": 80, "magnetic_order": "none"}, "notes_on_the_results": {"notes": ["By Löwdin's projections, Al's p orbital along the axis of Vzz holds 0.97 electrons, and the two across it 0.89 each on average. These counts move charge from anions to cations, so they compare only between sites with like neighbours, and to about 0.03 electron. In our tests an imbalance of under 0.2 electron followed the gradient poorly.", "At Sc and Ni, a coarser mesh of k-points may change the gradient by up to a quarter, or by 0.04 × 10²¹ V/m² where it is small.", "The remaining notes are on the crystal's structure and ground state.", "The crystal lies 80 meV per atom above another structure of this formula, one from the Materials Project in space group Fm-3m."]}, "run_times": {"this_property": ["Our DFT code, r²SCAN single point with electric field gradients (8 atoms, 4,332 k-points): 6 s on 16 vCPUs (AMD EPYC).", "Our DFT code, r²SCAN single point with electric field gradients (8 atoms, 2,025 k-points): 34 s on 4 vCPUs (Intel Xeon).", "Our DFT code, r²SCAN single point (8 atoms, 1,008 k-points): 23 s on 4 vCPUs (Intel Xeon).", "Together these used 5.4 vCPU-minutes."]}}